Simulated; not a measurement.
{"formula": "Mo3Sn", "space_group": "Pm-3n", "property": "surface energy and work function", "of": {"face": "(1 0 0)", "termination": "half a plane of Mo, with Mo2Sn at 1.27 Å beneath it as cut"}, "method": {"name": "r²SCAN on a slab", "program": "dft", "known_error": "In our r²SCAN tests, work functions were 0.2 eV too low on average and up to 0.7 (37 faces of 16 crystals), and five elements' mean surface energies within 21% of measurement; compounds' are untested."}, "notes": ["The surface stress is rough: in our test on one face of a metal, it went from 0.8 to 1.9 N/m with the mesh and the thickness.", "The cut leaves half of one plane on each side, and a face that ends in a whole plane can have very different values.", "The cut breaks 34.7 Mo–Mo (2.55 to 3.12 Å) and 23.1 Mo–Sn (2.85 Å) bonds per nm², for the two new faces together.", "The slab is bare and stoichiometric. A learned potential (PET-OMat) chose its cut and starting positions, from which r²SCAN relaxed it. A reconstruction may have been missed, and no other thickness was tried.", "The values leave out spin–orbit coupling.", "The remaining notes are on the crystal's structure and ground state.", "r²SCAN puts grey tin, the reference for Sn, about 0.1 eV per atom too far below white tin, the metal (against the real difference in Mehl et al., arXiv:2010.07168). So a metal's formation energy can be about 0.1 eV too high for each Sn atom, as our fit to measured intermetallics also finds, with a wide scatter. That changes its energy above the hull only where elemental Sn is a competing phase."], "structure": {"cell": {"a": 5.093}, "sites": [["Mo", "6c", 0.25, 0, 0.5], ["Sn", "2a", 0, 0, 0]], "relaxed_in": "r²SCAN", "starting_structure": "a calculated one from the Materials Project", "slab": {"atoms": 48, "thickness_A": 15.3, "surface_cell": {"a": 7.2, "b": 7.2, "gamma": 90.0}}}, "values": {"surface_energy_J_per_m2": 2.09, "work_function_eV": 4.26, "tensile_surface_stress_averaged_over_directions_N_per_m": 3.1, "outer_atoms_move_out_from_slab_middle_A": {"Mo": -0.35}}, "ground_state": {"method": "r²SCAN", "program": "dft", "energy_above_hull_meV_per_atom": 55, "magnetic_order": "none"}, "notes_on_the_results": {"notes": ["Another cut of this face gives 2.31 J/m², as the mean of its two sides."]}, "run_times": {"this_property": ["The learned potential PET-OMat, first guess at the structure, which DFT may not use (8 atoms): 6 s on 4 vCPUs (Intel Xeon).", "The learned potential PET-OMat, screening and relaxations of candidate slabs, 3 runs (at most 112 atoms): from 35 s (1 face) to 2.3 min (8 faces) on 16 vCPUs, summing to 3.5 min.", "r²SCAN relaxation in a fixed cell, 7 runs (cell with vacuum): from 2.0 min (24 atoms, 40 k-points, 6 steps) to 28 min (64 atoms, 15 k-points, 8 steps) on 16 vCPUs, summing to 56 min.", "r²SCAN single point, 9 runs: from 17 s (16 atoms, 832 k-points) to 16 min (64 atoms, 40 k-points, cell with vacuum) on 16 vCPUs, summing to 29 min.", "r²SCAN single point, 3 runs (8 atoms): from 28 s (1,573 k-points) to 75 s (1,584 k-points) on 4 vCPUs (Intel Xeon), summing to 2.9 min.", "Together these used 24 vCPU-hours.", "These runs were for 7 cuts of its faces together."]}}